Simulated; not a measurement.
{"formula": "BiInS2", "space_group": "R-3m", "property": "lattice thermal conductivity", "of": {"temperature_K": 600}, "method": {"name": "the phonons' Boltzmann equation with three-phonon, four-phonon and isotope scattering but none by electrons, and wave-like tunnelling between branches, on forces from r²SCAN+rVV10", "program": "The DFT code, phono3py 4.13 and FourPhonon 1.3, with our own scripts for the force constants", "known_error": "In our tests near 300 K, some in PBEsol, crystals that were too anharmonic for this method or had imaginary modes came out at 0.3 to 4 times the measured value."}, "notes": ["The crystal is taken as perfectly ordered, and any mixing of its elements on one kind of site, as in a solid solution, would usually lower the conductivity, and greatly if their masses differ widely.", "The supercells' electrons are smeared by 0.2 eV, which weakens any anomaly that comes from the Fermi surface.", "Wavevectors q are in the reciprocal axes of the conventional cell.", "The vibrations are calculated without spin–orbit coupling, which can shift them with such heavy atoms.", "The remaining notes are on the crystal's structure and ground state.", "The ground state's two gaps alone don't show whether spin–orbit coupling has inverted the bands."], "caution": "Some of these results are doubtful; see the notes after them.", "values": {"conductivity_W_per_m_K": null}, "structure": {"cell": {"a": 4.097, "c": 21.12}, "sites": [["Bi", "3a", 0, 0, 0], ["In", "3b", 0, 0, 0.5], ["S", "6c", 0, 0, 0.2576]], "relaxed_in": "r²SCAN+rVV10", "starting_structure": "a calculated one from the Alexandria database"}, "ground_state": {"method": "r²SCAN+rVV10", "program": "dft", "energy_above_hull_meV_per_atom": 166, "magnetic_order": "none"}, "notes_on_the_results": {"notes": ["The conductivity isn't settled, since in displacements as large as thermal motion's at 600 K the cubic forces are 35.0% of the harmonic ones, and we trust force constants of the lattice at rest only up to 30%. The fitted force constants give no imaginary phonon.", "Its phonons' widths are on average 22.4% of their frequencies, counting none as over 100%, where we trust this perturbation theory only up to 8%. Without four-phonon scattering, whose calculated rates are unsure once they are so high, the mean width would be 14.6%. The solution itself came to 0.75 W/(m K), as a mean over directions. That and the figures below may be far off, and count as no values. In our tests, crystals that were too anharmonic mostly came out at 0.4 to 0.9 times their measured conductivities, but CuI at 4 times. The force constants were fitted to the forces in 108 randomly displaced supercells, without the long-range forces of Born charges, which need a gap.", "By direction, the solution came to 0.81 W/(m K) in the plane of a and b, and 0.63 along c.", "In r²SCAN+rVV10 the crystal has no gap, or one of under 0.1 eV. Heat that electrons carry, which is most of a good metal's, is left out, and so is their scattering of phonons. In our test, InAs, InSb and black phosphorus, whose calculated gaps are under 0.1 eV, came within 13% of their measured conductivities. Cu, TiC and θ-TaN came within 15% of the lattice's part in published calculations that have that scattering, but W was 4 times as high. Al was about 2 to 3.5 times as high as published even without it. TiN, HfN, TaC and NbC, which were checked for their high values, were 4 to 9 times as high as published lattice parts.", "The heat capacity is 1.61 MJ/(m³ K). In displacements as large as classical thermal motion's, the cubic forces are 35% of the harmonic ones. The strongest bonds set that figure, which says little of a loosely held atom. Over all the modes, most of which carry little heat, the phonons' widths are on average 22.4% of their frequencies, and would be 14.6% without four-phonon scattering. Four-phonon collisions make 29% of the scattering of those that carry the heat.", "Half of the heat is carried by phonons below 46 cm⁻¹, and nine tenths below 156, in a spectrum that reaches 232. Half is carried by free paths of over 1.2 nm, in modes that hold 6.2% of the heat capacity. Half is carried by phonons that are faster than 1.9 km/s, and half by those that live longer than 0.88 ps. These medians follow whichever modes still carry the heat, so more scattering can raise them.", "By frequency, in steps of 20 cm⁻¹ from zero, the shares of the heat are 20, 25, 14, 6, 3, 6, 8, 10 and 5%, with 3% above 180. By branch, counted from the lowest at each wavevector, the first 6 carry 29, 15, 11, 4, 6 and 2%, and the other 6 together 33%.", "These are the 8 modes with the largest shares of the heat on this mesh of 3,969 wavevectors, each with its number of equivalent wavevectors, its frequency, speed and lifetime, and their joint share: branch 3 at q = (1/21, 0, 0), ×6, 16 cm⁻¹, 3.8 km/s, 7.9 ps, 2.7%; branch 1 at q = (1/21, 0, 0), ×6, 8 cm⁻¹, 2.2 km/s, 17 ps, 1.9%; branch 2 at q = (1/21, 0, 0), ×6, 9 cm⁻¹, 2.3 km/s, 14 ps, 1.7%; branch 1 at q = (0, 1/21, 1/3), ×6, 10 cm⁻¹, 1.9 km/s, 17 ps, 1.5%; branch 2 at q = (1/21, 1/21, 1/3), ×12, 16 cm⁻¹, 2.2 km/s, 6.0 ps, 1.1%; branch 1 at q = (1/21, 1/21, 1/3), ×12, 14 cm⁻¹, 2.0 km/s, 7.2 ps, 1.1%; branch 1 at q = (1/21, 0, 1/3), ×6, 9 cm⁻¹, 1.5 km/s, 17 ps, 0.9%; branch 2 at q = (1/21, 0, 1/3), ×6, 9 cm⁻¹, 1.4 km/s, 17 ps, 0.8%. The modes nearest Γ also stand for the longer waves that the mesh misses, so their shares, and those of the lowest frequencies, depend on the mesh. The four-phonon rates are sampled at random, so the lifetime and share of a mode that is scattered mostly that way can be far off.", "It would be 28% higher without four-phonon scattering, the same with one isotope of each element, and 1% lower by relaxation times, which treat every collision as resisting the flow. Tunnelling between modes gives 43% of it, or 0.32 W/(m K), which is left out of the shares of the heat above. Our own correction for the longest sound waves, which phono3py's mesh samples poorly, gives 3% of the conductivity. In grains of 100 nm, whose walls scatter every phonon, it is 0.72 W/(m K), or 96% as much. That includes 0.32 W/(m K) of tunnelling, which was calculated again with the walls' scattering added to the modes' widths. Of the heat in those grains, tunnelling aside, half is carried below 49 cm⁻¹ and nine tenths below 157, and the lowest three branches carry 52%. With tunnelling, the conductivity within such a grain is 0.78 W/(m K) along a, 0.78 along b and 0.61 along c. Tunnelling isn't calculated again for the mean values without four-phonon scattering and with one isotope of each element, but is held at 0.32 W/(m K).", "By the fitted force constants, the lowest optical mode at Γ is 50 cm⁻¹, moving the atoms mostly perpendicular to c, with 70% of its kinetic energy on In and 28% on Bi; and the lowest mode of the waves that double the cell, at q = (0, 0, 3/2), is 31 cm⁻¹, moving the atoms mostly perpendicular to c, with 92% of its kinetic energy on Bi. Under 40 cm⁻¹ the fit can be off by tens of cm⁻¹, and can hide a weak instability. A mode can be low because its atoms are heavy, so these shares needn't show which atom is held most loosely.", "At 600 K its phonons are strongly damped. Heat then also shifts their frequencies, which is left out, and can change the value by a third or more.", "A separate calculation of its harmonic spectrum, by frozen waves, found no imaginary mode at its own wavevectors.", "The remaining notes are on the crystal's structure and ground state.", "Another structure of this formula, one from Alexandria in space group P2_1/m, lies 136 meV per atom below the crystal.", "The ground state's bands, in r²SCAN+rVV10, touch or overlap only slightly, and that functional can close a real gap."]}, "run_times": {"this_property": ["Drawing of randomly displaced supercells: 1 s on 4 vCPUs (AMD EPYC).", "r²SCAN+rVV10 single point, 108 runs: from 5 s (20 atoms, 36 k-points) to 79 s (32 atoms, 60 k-points) on 16 vCPUs, summing to 38 min.", "r²SCAN+rVV10 single point, 4 runs (16 atoms, 3×3×3 k-mesh): 20 to 21 s each on 4 vCPUs (Intel Xeon), summing to 83 s.", "phono3py and FourPhonon, phonon Boltzmann transport with three-phonon scattering and randomly sampled four-phonon processes, after a fit of force constants to given forces (4 atoms, 3,969 three-phonon q-points): 3.2 min on 16 vCPUs (AMD EPYC).", "Together these used 11 vCPU-hours."]}}